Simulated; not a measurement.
{"formula": "Y2Cu3Al", "space_group": "Fmmm", "property": "Bader charges", "method": {"name": "r²SCAN, with Bader's analysis of the density", "program": "our DFT code", "known_error": "In our tests on over 100 crystals, our DFT code's and VASP's mean charges of an element differed by 0.01 e in the median, and by about 0.3 e at most, in perchlorates, where our DFT code's match a calculation with all the electrons."}, "notes": ["A Bader charge is not an oxidation state: in a salt it's usually smaller, and in an alloy it also counts how the atoms share the space.", "Our own script averages the atoms' charges, and gives any maximum of the density on a bond between two like atoms of a non-metal or metalloid to those atoms.", "Electrons between the atoms, as in an electride, count as an atom's unless the density has a maximum there."], "structure": {"cell": {"a": 7.303, "b": 8.537, "c": 14.778}, "sites": [["Y", "8f", 0.25, 0.25, 0.25], ["Y", "8g", 0.2399, 0, 0], ["Cu", "8i", 0, 0, 0.1668], ["Cu", "16m", 0, 0.2484, 0.4169], ["Al", "8i", 0, 0, 0.3343]], "relaxed_in": "r²SCAN", "starting_structure": "a calculated one from the Alexandria database"}, "values": {"mean_charges_e": {"Y": 1.67, "Cu": -1.19, "Al": 0.23}, "mean_basin_volumes_Å3": {"Y": 16.0, "Cu": 21.9, "Al": 17.5}}, "ground_state": {"method": "r²SCAN", "program": "our DFT code", "energy_above_hull_meV_per_atom": 75, "magnetic_order": "none"}, "notes_on_the_results": {"notes": ["The remaining notes are on the crystal's structure and ground state.", "Another structure of this formula, one from Alexandria in space group P6_3/mmc, lies 35 meV per atom below the crystal."]}, "run_times": {"this_property": ["Our DFT code, r²SCAN single point with Bader charges (12 atoms, 384 k-points): 71 s on 4 vCPUs (Intel Xeon)."]}}